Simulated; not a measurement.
{"formula": "Ca8N4Se", "space_group": "F-43m", "property": "orbital make-up of the electronic states", "method": {"name": "r²SCAN, with Löwdin's projections of the states", "program": "our DFT code", "known_error": "In our tests on 61 crystals, our DFT code and VASP agreed within 0.05 eV on a centre and 1 point on a share nine times in ten, but another choice of orbitals often changes a share by 10 to 60% of itself, and typically moves a centre by 0.1 eV, or by 0.3 for an early metal's d and 0.7 for a metal's p."}, "notes": ["Our DFT code projects the states on free atoms' orbitals, made orthogonal by Löwdin's method, and our own script averages over energy, so counts and shares are approximate.", "A shell's centre is the mean energy of the middle 80% of its filled states, over all its element's atoms, and its marks are the means around their 10% and 90% points. Its count includes its share of the bonds, so a formally empty shell has one too.", "What a shell has below the lowest energy that is counted, as in the 2s bands of N, O and F, is left out, so its count can be short.", "Energies are from the valence-band top, and states are counted down to −12 eV. A shell may have gaps between its marks, so its centre is a mean and needn't be a level. Weight in a distant band can pull a mark far out, and the centre too.", "The shares of the highest filled and the lowest empty state are means over any states that are degenerate with them. Those within 0.3 eV can differ, since a flatter band nearby can outweigh that state.", "The empty d shell of Ca is projected on for the shares, and not for the counts.", "The d shell of Ca is wide enough to take in part of the neighbours' states, so its weight in the filled states can be too high.", "These states are calculated without spin–orbit coupling, which would split Se 4p."], "caution": "Some of these results are doubtful; see the notes after them.", "values": {"filled_shells": {"N 2p": {"electrons_per_atom": 4.9, "centre_eV": -1.92, "lower_mark_eV": -2.6, "upper_mark_eV": -1.5}, "Se 4p": {"electrons_per_atom": 5.4, "centre_eV": -3.62, "lower_mark_eV": -3.8, "upper_mark_eV": -2.5}}, "shares_within_0.3_eV_of_the_valence_band_top_percent": {"Ca 3d": 30, "N 2p": 16, "Se 4p": 3, "the rest": 51}, "shares_within_0.3_eV_of_the_conduction_band_bottom_percent": {"Ca 3d": 60, "N 2p": 5, "Se 4p": 1, "the rest": 35}, "shares_of_the_highest_filled_state_percent": {"Ca 3d": 25, "N 2p": 18, "Se 4p": 3, "the rest": 54}, "shares_of_the_lowest_empty_state_percent": {"Ca 3d": 54, "N 2p": 6, "the rest": 40}}, "structure": {"cell": {"a": 10.618}, "sites": [["Ca", "16e", 0.1467, 0.1467, 0.1467], ["Ca", "16e", 0.6078, 0.6078, 0.6078], ["N", "16e", 0.3759, 0.3759, 0.3759], ["Se", "4a", 0, 0, 0]], "relaxed_in": "r²SCAN", "starting_structure": "a calculated one from the Alexandria database"}, "ground_state": {"method": "r²SCAN", "program": "our DFT code", "energy_above_hull_meV_per_atom": 82, "magnetic_order": "none"}, "notes_on_the_results": {"notes": ["The rest of the states lies in shells that aren't named, such as most elements' outer s, or in no orbital, as between the atoms. At the valence-band top and lowest empty state it is so large that the named shells are a poor description. Most metals' empty p shells aren't projected on, so their neighbours' counts and shares take in part of that weight.", "The remaining notes are on the crystal's structure and ground state.", "At its size, the gap in r²SCAN is typically 20 to 40% too narrow, by our tests, and can be under half the real one."]}, "run_times": {"this_property": ["Our DFT code, r²SCAN single point with density of states, 2 runs (13 atoms, 4×4×4 k-mesh, 9×9×9 k-mesh for the density of states): 13 to 14 s each on 16 vCPUs (AMD EPYC).", "Of these, the runs added for the analysis of the shells (methods run: r²SCAN) used 3.7 vCPU-minutes.", "Of these, the runs added for the analysis of the band edges (methods run: r²SCAN) used 3.5 vCPU-minutes.", "A calculation may also rest on runs that weren't added for it."]}}